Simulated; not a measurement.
{"formula": "Ce2NI3", "space_group": "C2/m", "property": "refractive index and optical absorption", "method": {"name": "r²SCAN+rVV10 by independent particles, moved to HSE06's gap, without excitons, local fields, phonons or spin–orbit coupling", "program": "dft", "known_error": "We have no test on magnets, and in our tests on 54 other crystals with direct gaps over 1.2 eV, it missed the refractive index measured below the gap by 3% on average."}, "notes": ["Spin–orbit coupling, which is left out, splits a partly filled f shell, and may change the gap and this spectrum markedly.", "The onsets share the error of HSE06's gap. We have no test on such magnets, and in our tests on 44 magnetic insulators of 3d metals HSE06 missed the measured gap by 0.7 eV on average.", "The remaining notes are on the crystal's structure and ground state.", "r²SCAN leaves the 4f electron of trivalent Ce at the Fermi level, which can make an insulator a metal. A partly filled 4f shell has several states in r²SCAN, and a calculation can end in one that is up to 0.1 eV per atom above the lowest.", "Beside the open 4f shell of trivalent Ce, Eu or Yb, the gap in r²SCAN+rVV10 usually opens at the 4f levels, and was 4 to 8 times too narrow in our tests on five oxides.", "r²SCAN+rVV10 can choose the wrong magnetic order, or give one to a crystal that really has none."], "caution": "The crystal's structure or ground state is in some doubt; see the notes after the results.", "structure": {"cell": {"a": 18.658, "b": 4.131, "c": 11.931, "beta": 120.94}, "sites": [["Ce", "4i", 0.0753, 0, 0.4565], ["Ce", "4i", 0.3723, 0, 0.2242], ["N", "4i", 0.0674, 0, 0.6437], ["I", "4i", 0.1616, 0, 0.0132], ["I", "4i", 0.2734, 0, 0.3801], ["I", "4i", 0.452, 0, 0.7707]], "relaxed_in": "r²SCAN+rVV10", "starting_structure": "a calculated one from the Alexandria database"}, "values": {"refractive_index_at_long_wavelengths": 2.36, "electronic_permittivity": 5.57, "refractive_index_at_589_nm": 2.08, "refractive_index_at_589_nm_by_polarisation": {"at 13° from b": 2.04, "at 18° from a": 2.22, "at 43° from c": 2.36}, "birefringence_at_long_wavelengths": 0.283, "birefringence_at_589_nm": 0.321, "abbe_number": null, "onset_of_direct_absorption_at_1_per_μm_eV": 1.6, "onset_above_band_gap_eV": 0.03, "onset_of_direct_absorption_at_10_per_μm_eV": 1.62, "direct_absorption_at_589_nm_per_μm": 12, "efficiency_of_an_ideal_solar_cell_0.5_μm_thick_by_direct_absorption_percent": 29.4}, "ground_state": {"method": "r²SCAN+rVV10", "program": "dft", "energy_above_hull_meV_per_atom": 44, "magnetic_order": "antiferromagnetic"}, "notes_on_the_results": {"notes": ["Every transition is moved up by 1.41 eV, which makes the least direct gap 1.60 eV, as in HSE06. The band gap in HSE06 is 1.57 eV, and without phonons nothing is absorbed between the two.", "The transition across r²SCAN+rVV10's least direct gap is weak: its Kane energy 2|p|²/m is 0.02 eV, as a mean over polarisations. No transition at that point up to 3.0 eV higher has a mean Kane energy of 1 eV. But absorption is strong just above that gap, so the transition across the least direct gap doesn't describe the edge.", "Some polarisation reaches 1 per μm at 1.60 eV, and at 1.81 eV all of them do, a spread of 0.21 eV. The first polarisation lies at 26° from b and the last at 39° from c, 84° apart.", "Up to 9 eV, the mean ε₂, smoothed by 0.1 eV, has a peak of 3.7 at 1.7 eV.", "Light of 589 nm lies above the direct gap, so the index there is the real part of a complex one, which we haven't tested and which can change fast with the wavelength. The mean index doesn't rise from 656 nm to 486, where it is 2.41 and 2.14, so it has no Abbe number.", "Sunlight (AM1.5G) offers 26.7 mA/cm² above the band gap of 1.57 eV, of which a film 500 nm thick on a mirror, with no reflection at its front, absorbs 25.2. With only the radiative loss of a perfect absorber with that gap, a film's efficiency would be 29.4%. That is as uncertain as the absorption near the edge.", "The shift exceeds the gap that it corrects, so the strength of the absorption near the edge is uncertain. Where that absorption is strong, the index is uncertain too, even at long wavelengths. In a magnet one shift for all transitions is crude, and those within an ion's own shell, which colour many such crystals, are missing. Its magnetic order, with its orbitals, has less symmetry than the given structure, and so adds to any difference between polarisations. Domains, or warmth, would average that part out. Local fields would lower the index and the absorption most for light polarised perpendicular to its layers. In our tests on four layered semiconductors, that index less the one within the layers was 0.2 to 0.6 too high, so a large birefringence may be half the real one, and a small one many times too small or of the wrong sign. If p, d or f levels of I form a band edge, spin–orbit coupling mixes them, which can brighten a weak or forbidden transition, though not one that parity forbids, and can shrink the spread between polarisations. r²SCAN+rVV10 misplaces the f levels of Ce, so the transitions from or to them are unreliable.", "The remaining notes are on the crystal's structure and ground state.", "The crystal lies 44 meV per atom above another structure of this formula, one built by analogy with a form of Gd₂NBr₃, in space group P-1.", "In its magnetic order, a distortion strains the crystal by up to 0.3% and shifts atoms by up to 0.02 Å, which is averaged out in the structure that is given.", "The ground state's band edges weren't searched for again with spin–orbit coupling, so its gap with that may be too wide."]}, "run_times": {"this_property": ["HSE06 single point with band energies, with its SCF unconverged, 2 runs (24 atoms, 12 k-points, bands at 6 k-points, spin-polarised): 3.0 to 5.4 min each on 32 vCPUs (Intel Xeon).", "PBEsol+U single point, with its SCF unconverged, 2 runs (24 atoms, 6 k-points, spin-polarised): 11 to 19 min each on 16 vCPUs (Intel Xeon).", "PBEsol+U single point (24 atoms, 6 k-points, spin-polarised): 13 min on 16 vCPUs (Intel Xeon).", "PBEsol+U single point (24 atoms, 6 k-points, spin-polarised): 1.7 min on 4 vCPUs (Intel Xeon).", "PBEsol+U search for the lowest filling of the orbitals (24 atoms, 6 k-points, spin-polarised, light settings): 9.3 min on 4 vCPUs (Intel Xeon).", "HSE06 single point with band energies (24 atoms, 12 k-points, bands at 6 k-points, spin-polarised): 61 min on 32 vCPUs (Intel Xeon).", "r²SCAN+rVV10 single point with independent-particle optics, with its SCF unconverged, 4 runs (24 atoms, 120 k-points, spin-polarised): from 17 min (1 k-point for the optics, 128 empty bands) to 58 min (232 empty bands) on 16 vCPUs (Intel Xeon), summing to 2.2 h.", "r²SCAN+rVV10 single point with independent-particle optics, 2 runs (24 atoms, 120 k-points, spin-polarised): 21 min (1 k-point for the optics, 128 empty bands) and 69 min (232 empty bands, k·p interpolation between the k-points) on 32 vCPUs (AMD EPYC).", "Together these used 133 vCPU-hours."]}}